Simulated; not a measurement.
{"step": "Al(N(CH3)2)3* + Ti(N(CH3)2)2Cl2* → Al(N(CH3)2)3Cl* + Ti(N(CH3)2)2Cl*", "face": "γ-TiAl(110)", "about": "Part of a network of reactions for the thermal atomic layer deposition of TiAl on itself. The slab was cut from the crystal at rev-vdW-DF2's lattice (a = 2.808, c = 4.064 Å), and is 8.4 Å thick, with its lowest 57% of atoms held and Al outermost. Its indices are those of the usual four-atom cell, whose a is √2 times that one. In rev-vdW-DF2 it had the lowest surface energy, by only 1 to 3%, of 8 endings of 5 low-index faces that aren't polar, each in its smallest cell, at chemical potentials midway between those of the film's equilibria with its two neighbouring solids. In rev-vdW-DF2's tests of this slab with Cl, CO and an adatom, a finer k-mesh than the energies' moved an energy of adsorption by up to 0.02 eV (1.3%), a wider cell (where the site was the same) by 0.02 eV (1.4%), and more held layers by 0.09 eV (6.0%), where the percentages are of those energies' mean size. The film is taken to be this form of the crystal, though it may grow in another, or be amorphous. The clean slab has no moment in rev-vdW-DF2, but r²SCAN+rVV10 has a magnetic state that is 5 meV an atom lower, which isn't used.", "method": "Plane-wave PAW DFT in our DFT code. rev-vdW-DF2 made the structures and vibrations, from starts that learned potentials proposed, and r²SCAN+rVV10, optB88-vdW and RPBE are single points on those structures. optB88-vdW is close kin to rev-vdW-DF2, so their agreement shows little, and RPBE has no dispersion, so it binds large fragments too weakly. A star marks what is adsorbed. Each fragment is alone in its cell on a clean face, where a film that grows is crowded and rough. Energies are electronic, with no zero-point energy unless they say so. The slab is Al64Ti48, with its lowest 64 atoms held, in a cell of 1.83 nm² by 27.5 Å, with a dipole correction. Its k-mesh is 2×2 shifted for structures and 2×2 shifted for energies, which are extrapolated from a Gaussian smearing of 0.2 eV. Each energy had a search for lower electronic states. rev-vdW-DF2's also tested for a magnet, and the other methods have spin only where it found one. Wavenumbers are with the slab held still, so by the reduced mass the stretch of a bond to one of its atoms is too low, by up to about half where that atom is much the lighter. Reactants and products are each at their lowest found, and apart, from runs that aren't among those timed here. For a metal complex that any cycle doses, a whole silane, H2, O2, O3 and N2O, that is only among the forms in which it lands from the gas. Atoms count as bonded within 1.22 times the sum of their covalent radii plus 0.1 Å, and hollows of different stacking aren't told apart.", "search": "The learned potential PET-MAD began 18 scans and 40 guesses with the bonds half made, and refined the lowest, which it also tried at 24 other places. Another learned potential climbed from 32 copies of the lowest tops. A saddle from a separate search was tried too. DFT tried 4 of the lowest paths, and a lower one may exist. Moves between sites and conformers are taken to be faster than the step. One calculator jumped between all these structures, which is the likely cause of any warning on its trajectory's energy.", "known_errors": ["Against 15 barriers of small molecules on Ru, Rh, Ir and NiAl, derived from measurements (three are those of functionals that match molecular beams, one of them RPBE), the mean absolute error was 0.41 eV (46% of the mean size) in rev-vdW-DF2, 0.50 (55%) in r²SCAN+rVV10, 0.35 (39%) in optB88-vdW and 0.16 (18%) in RPBE. On average rev-vdW-DF2 put the 7 from the gas 0.56 eV (77%) too low, the 5 splittings on the surface 0.29 eV (31%) too low and the 3 recombinations 0.28 eV (22%) too high. In rev-vdW-DF2, 29 differences between them of over 0.2 eV (0.87 on average) were 58% off, and 86% had the right sign. So rev-vdW-DF2 missed our pass mark (0.2 eV and 25%, with differences under 50% off and 85% right in sign). RPBE met it. Trends between faces are barely tested. No measured case had a halogen, a precursor or a large ligand, or was on Mo or a silicide.", "In all 26 whole reactions that were checked against tabulated enthalpies (of metal halides, carbonyls and RuO₄), all four methods put the way from the gaseous precursor to the film too far uphill, by a mean 1.6 to 1.9 eV a molecule (47% to 57% of the mean size). Their spread doesn't show this error, and how it's shared among the steps is unknown.", "A random 162 steps were searched again on PET-MAD alone, about three times as hard and from another seed. In rev-vdW-DF2 its top was over 0.1 eV lower (about 14% of a typical barrier) in 24, and that much higher in 11. Only 10 of the lower ones were converged saddles that lead to the products, and those were at most 0.5 eV lower.", "As a test of the program alone, VASP made r²SCAN+rVV10 single points on the same structures for 1099 steps of smaller fragments without spin. Its barriers differed from our DFT code's by a mean 0.004 eV (0.6% of their mean size), and by at most 0.03."], "outcome": "The top is a saddle that was converged on DFT's forces, with a negative curvature along its mode. DFT relaxations from its two sides gave the structures before and after it. Those could stop at 0.05 eV/Å, so either may be a shelf and no true minimum.", "top_above_the_reactants_eV": {"rev-vdW-DF2": 1.57, "r²SCAN+rVV10": 1.71, "optB88-vdW": 1.48, "RPBE": 1.66, "range": "0.23 eV, 14% of their mean size (0.23 eV without RPBE)"}, "reaction_energy_eV": {"rev-vdW-DF2": 0.14, "r²SCAN+rVV10": 0.14, "optB88-vdW": 0.06, "RPBE": 0.05, "range": "0.09 eV, of values near zero (0.08 eV without RPBE)", "signs": "agree"}, "rates": {"about": "By transition-state theory, at kT/h over the highest in free energy of the top and the two sides, with no tunnelling, diffusion or count of equivalent paths. Where two fragments meet, a constant is per site, and is to be multiplied by both coverages. The adsorbate's atoms vibrate harmonically on a rigid slab, with imaginary modes and those under 50 cm⁻¹ raised to that, which understates the entropy of what is loosely bound.", "°C": [200, 300, 400], "forward": {"rev-vdW-DF2_zero_point_change_to_the_top_eV": 0.0, "rev-vdW-DF2_prefactor_over_the_top_at_300_°C_per_s": "1.2e+13", "log10_rate_constant_per_s": {"rev-vdW-DF2": [-3.7, -0.7, 1.4], "r²SCAN+rVV10": [-5.2, -2.0, 0.3], "optB88-vdW": [-2.7, 0.1, 2.0], "RPBE": [-4.6, -1.5, 0.7], "range": [2.5, 2.1, 1.7], "range_without_RPBE": [2.5, 2.1, 1.7]}}, "backward": {"rev-vdW-DF2_zero_point_change_to_the_top_eV": -0.03, "rev-vdW-DF2_prefactor_over_the_top_at_300_°C_per_s": "2.8e+12", "log10_rate_constant_per_s": {"rev-vdW-DF2": [-2.6, 0.1, 1.9], "r²SCAN+rVV10": [-4.0, -1.1, 0.9], "optB88-vdW": [-2.4, 0.2, 2.0], "RPBE": [-4.5, -1.5, 0.6], "range": [2.1, 1.7, 1.4], "range_without_RPBE": [1.6, 1.3, 1.1]}}}, "in_rev-vdW-DF2": {"apart": {"Al(N(CH3)2)3*": "Al to 4 Al and 1 Ti; N to 1 Al (×2)", "Ti(N(CH3)2)2Cl2*": "Ti to 4 Al and 1 Ti; N to 1 Al (×2); Cl to 1 Al (×2)", "Al(N(CH3)2)3Cl*": "Al to 1 Al; N to 1 Al (×3)", "Ti(N(CH3)2)2Cl*": "Ti to 4 Al and 1 Ti; N to 1 Al (×2)"}, "along_the_path": {"before": {"eV_against_the_top_on_the_structures_mesh": -0.85, "parting_Ti29–Cl48_Å": 2.36, "forming_Al1–Cl48_Å": 3.84, "bonded": "Al to 2 Al and 1 Ti; N to 1 Al (×4); Ti to 4 Al and 1 Ti; Cl to 1 Al (×2)"}, "top": {"eV_against_the_top_on_the_structures_mesh": 0.0, "parting_Ti29–Cl48_Å": 3.17, "forming_Al1–Cl48_Å": 2.87, "bonded": "Al to 2 Al; N to 1 Al (×4); Ti to 4 Al and 1 Ti; Cl to 1 Al (×2)"}, "after": {"eV_against_the_top_on_the_structures_mesh": -1.05, "parting_Ti29–Cl48_Å": 4.92, "forming_Al1–Cl48_Å": 2.18, "bonded": "N to 1 Al (×4); Ti to 4 Al and 1 Ti; Cl to 1 Al"}}, "at_the_top": {"bonds_to_the_slab_Å": {"Al1–Al(s)": [3.06, 3.13], "N6–Al(s)": [2.05], "N15–Al(s)": [2.1], "Ti29–Ti(s)": [2.75], "Ti29–Al(s)": [2.85, 2.85, 2.87, 3.06], "N34–Al(s)": [2.0], "N43–Al(s)": [2.04], "Cl48–Al(s)": [2.37], "Cl49–Al(s)": [2.42]}, "own_bonds_Å": {"Al1–N6": 1.93, "C2–N6": 1.49, "N6–C7": 1.49, "Al1–N15": 1.92, "C11–N15": 1.48, "N15–C16": 1.49, "Al1–N24": 1.82, "C20–N24": 1.45, "N24–C25": 1.45, "Ti29–N34": 2.19, "C30–N34": 1.48, "N34–C35": 1.48, "Ti29–N43": 2.2, "C39–N43": 1.48, "N43–C44": 1.48, "Ti29–Cl49": 2.43}, "bader_charge_e": -2.34, "bader_charges_e": {"Al1": 2.28, "C2": 0.27, "N6": -1.51, "C7": 0.27, "C11": 0.27, "N15": -1.52, "C16": 0.28, "C20": 0.36, "N24": -1.38, "C25": 0.35, "Ti29": 1.19, "C30": 0.3, "N34": -1.35, "C35": 0.28, "C39": 0.28, "N43": -1.33, "C44": 0.29, "Cl48": -0.86, "Cl49": -0.76}, "work_function_eV": {"clean": 4.27, "with_it": 3.49}, "d_band_centre_of_the_bonded_atoms_when_clean_eV": 1.13, "largest_move_of_a_slab_atom_Å": 0.28, "wavenumbers_cm-1": "138i 53 60 64 65 78 84 96 98 116 118 128 133 138 144 156 163 174 179 185 188 194 203 206 208 211 217 226 229 237 242 243 248 255 263 268 280 284 292 302 309 315 318 336 346 355 374 394 396 430 434 468 506 511 529 581 623 870 883 887 895 969 999 1012 1014 1018 1055 1065 1068 1070 1073 1077 1078 1084 1089 1094 1120 1121 1123 1132 1135 1143 1194 1197 1197 1200 1251 1373 1377 1381 1384 1393 1401 1406 1408 1409 1410 1412 1415 1419 1422 1423 1424 1430 1432 1433 1435 1436 1437 1446 1447 1448 1451 1454 1455 1461 1468 2825 2826 2844 2849 2871 2875 2877 2878 2883 2890 2899 2904 2907 2911 2915 2938 2949 2954 2956 2958 2991 3001 3006 3013 3023 3023 3032 3034 3041 3113", "structure_Å": "Al1 0.00 0.00 2.74; C2 -2.80 -0.53 2.92; H3 -2.64 -0.53 4.01; H4 -3.83 -0.16 2.72; H5 -2.74 -1.55 2.53; N6 -1.83 0.36 2.23; C7 -2.16 1.75 2.66; H8 -1.47 2.47 2.20; H9 -2.12 1.83 3.76; H10 -3.18 2.02 2.33; C11 1.94 -2.03 2.77; H12 2.04 -1.92 3.87; H13 2.24 -3.06 2.51; H14 2.62 -1.34 2.27; N15 0.55 -1.79 2.32; C16 -0.31 -2.90 2.82; H17 0.14 -3.86 2.51; H18 -1.31 -2.85 2.36; H19 -0.41 -2.89 3.91; C20 0.58 -0.46 5.53; H21 0.00 -0.26 6.46; H22 0.40 -1.50 5.25; H23 1.65 -0.36 5.81; N24 0.18 0.46 4.48; C25 0.33 1.83 4.95; H26 -0.33 2.03 5.82; H27 0.08 2.56 4.16; H28 1.37 2.05 5.27; Ti29 5.26 2.46 1.59; C30 5.75 5.37 2.99; H31 6.76 5.43 2.57; H32 5.34 6.40 3.05; H33 5.82 4.97 4.02; N34 4.86 4.54 2.14; C35 3.48 4.74 2.64; H36 3.24 5.82 2.68; H37 2.75 4.26 1.99; H38 3.37 4.34 3.67; C39 6.99 -0.04 2.51; H40 7.30 0.35 3.50; H41 7.06 -1.15 2.56; H42 7.70 0.33 1.76; N43 5.60 0.37 2.21; C44 4.81 -0.19 3.32; H45 3.75 0.04 3.23; H46 5.17 0.21 4.29; H47 4.93 -1.29 3.36; Cl48 2.30 1.68 2.41; Cl49 7.49 2.94 2.45; Al(s) -1.84 0.08 0.20; Al(s) 0.48 -1.68 0.22; Ti(s) 5.14 2.43 -1.15; Al(s) 5.11 -0.06 0.28; Al(s) 2.76 1.55 0.09; Al(s) 5.15 4.94 0.20; Al(s) 7.53 3.34 0.07"}}, "notes": ["Whatever has over nine atoms other than H is in a wider cell than the rest. Each energy is taken against its own cell's clean slab."], "run_times": ["a search for a fragment's poses with the learned potential PET-MAD (140 atoms): 1,381 s on 16 vCPUs (AMD EPYC).", "a search for a step's saddles with the learned potential PET-MAD (161 atoms): 3,302 s on 16 vCPUs (AMD EPYC).", "rev-vdW-DF2 search for a saddle and its ends in our DFT code, with the learned potential PET-MAD choosing the steps, 3 runs (161 atoms): 950 to 1,966 s each on 16 vCPUs (AMD EPYC).", "rev-vdW-DF2 relaxation of a slab in our DFT code (112 atoms): 58 s on 16 vCPUs (AMD EPYC).", "rev-vdW-DF2 single point on a slab in our DFT code, with a search for lower electronic states, 3 runs (112 to 161 atoms): 32 to 820 s each on 16 vCPUs (AMD EPYC).", "r²SCAN+rVV10 single point on a slab in our DFT code, with a search for lower electronic states, 2 runs (112 to 161 atoms): 96 to 197 s each on 16 vCPUs (AMD EPYC).", "optB88-vdW single point on a slab in our DFT code, with a search for lower electronic states, 2 runs (112 to 161 atoms): 53 to 82 s each on 16 vCPUs (AMD EPYC).", "RPBE single point on a slab in our DFT code, with a search for lower electronic states, 2 runs (112 to 161 atoms): 35 to 65 s each on 16 vCPUs (AMD EPYC).", "searches for saddles and their ends with a learned potential, and not DFT (161 atoms): 45 s on one shared H100.", "rev-vdW-DF2 force constants of an adsorbate by finite differences in our DFT code, 9 runs (161 atoms): 1,019 to 1,388 s each on 16 vCPUs (AMD EPYC)."]}